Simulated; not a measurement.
{"formula": "Ca6Sn2NS", "space_group": "Fm-3m", "property": "Bader charges", "method": {"name": "r²SCAN+rVV10, with Bader's analysis of the density", "program": "our DFT code", "known_error": "In our tests on over 100 crystals, our DFT code's and VASP's mean charges of an element differed by 0.01 e in the median, and by about 0.3 e at most, in perchlorates, where our DFT code's match a calculation with all the electrons."}, "notes": ["A Bader charge is not an oxidation state: in a salt it's usually smaller, and in an alloy it also counts how the atoms share the space.", "Our own script averages the atoms' charges, and gives any maximum of the density on a bond between two like atoms of a non-metal or metalloid to those atoms.", "Electrons between the atoms, as in an electride, count as an atom's unless the density has a maximum there.", "The values leave out spin–orbit coupling."], "structure": {"cell": {"a": 10.122}, "sites": [["Ca", "24e", 0.2346, 0, 0], ["Sn", "8c", 0.25, 0.25, 0.25], ["N", "4a", 0, 0, 0], ["S", "4b", 0.5, 0.5, 0.5]], "relaxed_in": "r²SCAN+rVV10", "starting_structure": "a calculated one from the Alexandria database"}, "values": {"mean_charges_e": {"Ca": 1.37, "Sn": -2.27, "N": -2.06, "S": -1.61}, "mean_basin_volumes_Å3": {"Ca": 15.2, "Sn": 59.6, "N": 19.3, "S": 29.9}}, "ground_state": {"method": "r²SCAN+rVV10", "program": "our DFT code", "energy_above_hull_meV_per_atom": 29, "magnetic_order": "none"}, "run_times": {"this_property": ["Our DFT code, r²SCAN+rVV10 single point with Bader charges (10 atoms, 7×7×7 k-mesh): 19 s on 4 vCPUs (AMD EPYC)."]}}